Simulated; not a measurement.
{"formula": "BiSnF5", "space_group": "C2/c", "property": "Bader charges", "method": {"name": "r²SCAN, with Bader's analysis of the density", "program": "our DFT code", "known_error": "In our tests on over 100 crystals, our DFT code's and VASP's mean charges of an element differed by 0.01 e in the median, and by about 0.3 e at most, in perchlorates, where our DFT code's match a calculation with all the electrons."}, "notes": ["A Bader charge is not an oxidation state: in a salt it's usually smaller, and in an alloy it also counts how the atoms share the space.", "Our own script averages the atoms' charges, and gives any maximum of the density on a bond between two like atoms of a non-metal or metalloid to those atoms.", "The values leave out spin–orbit coupling.", "The remaining notes are on the crystal's structure and ground state.", "Without spin–orbit coupling, the gap in r²SCAN of a compound of Pb, Bi or Po can be far wider than the real one, as it is in PbTe and Bi₂Te₃.", "With spin–orbit coupling a gap in r²SCAN is usually too narrow, so it needn't be nearer the real one than the gap without."], "values": {"mean_charges_e": {"Bi": 2.29, "Sn": 1.63, "F": -0.78}, "mean_basin_volumes_Å3": {"Bi": 18.1, "Sn": 25.6, "F": 17.9}}, "structure": {"cell": {"a": 9.002, "b": 7.538, "c": 8.737, "beta": 109.06}, "sites": [["Bi", "4a", 0, 0, 0], ["Sn", "4e", 0, 0.4839, 0.25], ["F", "4e", 0, 0.9211, 0.25], ["F", "8f", 0.0535, 0.2822, 0.108], ["F", "8f", 0.256, 0.07, 0.5847]], "relaxed_in": "r²SCAN", "starting_structure": "a calculated one from the Alexandria database"}, "ground_state": {"method": "r²SCAN", "program": "our DFT code", "energy_above_hull_meV_per_atom": 92, "magnetic_order": "none"}, "notes_on_the_results": {"notes": ["The basins leave out 5% of the cell, where the density is under 0.001 electrons per bohr³."]}, "run_times": {"this_property": ["Our DFT code, r²SCAN single point with Bader charges (14 atoms, 147 k-points): 7 s on 16 vCPUs (AMD EPYC)."]}}